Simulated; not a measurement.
{"formula": "Tm3Cu4Sn4", "space_group": "Immm", "property": "electric field gradients and quadrupole couplings", "method": {"name": "r²SCAN", "program": "our DFT code", "known_error": "In our tests on 74 crystals, 83 quadrupole couplings of various elements lay typically 10% from the measured ones, and within 25% four times in five, though small ones can be far off."}, "notes": ["The gradients are for atoms at rest. Vzz is the tensor's principal value of largest size. A coupling is the size of eQVzz/h, for the isotope's tabulated quadrupole moment Q (Stone, IAEA, INDC(NDS)-0833, 2021). A site's number counts its element's sites in the structure's order.", "Spin–orbit coupling is left out, which can move the gradients at and beside Sn. In our tests it moved some heavy elements' by next to nothing, and Bi's in Bi₂Se₃ by over half.", "In our tests on five metals of lanthanides with 4f in the core, each relaxed in both codes, our DFT code's and VASP's gradients at atoms other than the lanthanide and Pt differed by up to a quarter, and small ones and their asymmetries by more.", "Any hyperfine field from the 4f moments of Tm is left out.", "The remaining notes are on the crystal's structure and ground state.", "Tm is calculated as trivalent, with its 4f electrons held in the core, so their moment and levels are left out. Its PAW file is pslibrary's, regenerated with an added f projector that was set by agreement with VASP.", "r²SCAN puts grey tin, the reference for Sn, about 0.1 eV per atom too far below white tin, the metal (against the real difference in Mehl et al., arXiv:2010.07168). So a metal's formation energy can be about 0.1 eV too high for each Sn atom, as our fit to measured intermetallics also finds, with a wide scatter. That changes its energy above the hull only where elemental Sn is a competing phase.", "The ground state's values with spin–orbit coupling are our DFT code's without it, plus the changes that VASP finds in r²SCAN, since our DFT code can't add it with our PAW files that hold 4f electrons in the core."], "caution": "Some of these results are doubtful; see the notes after them.", "structure": {"cell": {"a": 4.398, "b": 6.887, "c": 14.49}, "sites": [["Tm", "2a", 0, 0, 0], ["Tm", "4j", 0.5, 0, 0.3687], ["Cu", "8l", 0, 0.3112, 0.3284], ["Sn", "4h", 0, 0.2035, 0.5], ["Sn", "4i", 0, 0, 0.216]], "relaxed_in": "r²SCAN", "starting_structure": "a calculated one from the Materials Project"}, "values": {"sites": {"Tm1": {"Vzz_1e21_V_per_m2": null}, "Tm2": {"Vzz_1e21_V_per_m2": null}, "Cu": {"Vzz_1e21_V_per_m2": -1.84, "asymmetry": 0.71, "Vzz_axis": "at 59° to its shortest bond (to Sn)", "isotope": "63Cu", "quadrupole_coupling_size_MHz": 9.76, "highest_NQR_line_MHz": 5.27}, "Sn1": {"Vzz_1e21_V_per_m2": 10.8, "asymmetry": 0.38}, "Sn2": {"Vzz_1e21_V_per_m2": 10.8, "asymmetry": 0.55}}}, "ground_state": {"method": "r²SCAN", "program": "our DFT code", "energy_above_hull_meV_per_atom": 27, "magnetic_order_without_4f_moments": "none"}, "notes_on_the_results": {"notes": ["In 10²¹ V/m², Vzz comes out as −7.11 (asymmetry 0.32) at Tm1 and +5.04 (asymmetry 0.48) at Tm2. That isn't given as a value, since the 4f electrons are frozen as a round shell, which leaves out their own gradient.", "By Löwdin's projections, Cu's d orbitals hold 9.75 electrons, and dxy + dx²−y² − (dxz + dyz)/2 − dz² is +0.01, with z along the axis of Vzz. These counts move charge from anions to cations, so they compare only between sites with like neighbours, and to about 0.03 electron. A positive imbalance makes Vzz more positive, but uneven p orbitals, which aren't counted, often outweigh it.", "At Sn1 and Sn2, a coarser mesh of k-points may change the gradient by up to a quarter, or by 0.04 × 10²¹ V/m² where it is small."]}, "run_times": {"this_property": ["Our DFT code, r²SCAN single point with electric field gradients (11 atoms, 960 k-points): 25 s on 16 vCPUs (AMD EPYC).", "Our DFT code, r²SCAN single point with electric field gradients (11 atoms, 432 k-points): 31 s on 4 vCPUs (AMD EPYC).", "Our DFT code, r²SCAN single point (11 atoms, 432 k-points): 57 s on 4 vCPUs (AMD EPYC).", "Together these used 13 vCPU-minutes."]}}